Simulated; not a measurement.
{"formula": "Tl3Tb2HoSe6", "space_group": "C2/m", "property": "Bader charges", "method": {"name": "r²SCAN+rVV10, with Bader's analysis of the density", "program": "our DFT code", "known_error": "In our tests on ten compounds of lanthanides with 4f in the core, our DFT code's charge on the lanthanide was 0.03 to 0.08 e higher than VASP's, and no other element's differed by more."}, "notes": ["A Bader charge is not an oxidation state: in a salt it's usually smaller, and in an alloy it also counts how the atoms share the space.", "Our own script averages the atoms' charges, and gives any maximum of the density on a bond between two like atoms of a non-metal or metalloid to those atoms.", "The values leave out spin–orbit coupling.", "The remaining notes are on the crystal's structure and ground state.", "Tb and Ho are calculated as trivalent, with their 4f electrons held in the core, so those moments and levels are left out. Their PAW files are pslibrary's, regenerated with an added f projector that was set by agreement with VASP.", "The gap in r²SCAN+rVV10 is typically 20 to 30% too narrow, by our tests.", "The ground state's values with spin–orbit coupling are our DFT code's without it, plus the changes that VASP finds in r²SCAN, since our DFT code can't add it with our PAW files that hold 4f electrons in the core."], "structure": {"cell": {"a": 7.161, "b": 12.405, "c": 8.055, "beta": 107.24}, "sites": [["Tl", "2a", 0, 0, 0], ["Tl", "4g", 0, 0.3328, 0], ["Tb", "4h", 0, 0.1666, 0.5], ["Ho", "2d", 0, 0.5, 0.5], ["Se", "4i", 0.238, 0, 0.7065], ["Se", "8j", 0.2342, 0.3345, 0.706]], "relaxed_in": "r²SCAN+rVV10", "starting_structure": "a calculated one from the Alexandria database"}, "values": {"mean_charges_e": {"Tl": 0.58, "Tb": 1.87, "Ho": 1.88, "Se": -1.22}, "mean_basin_volumes_Å3": {"Tl": 30.4, "Tb": 17.0, "Ho": 16.1, "Se": 33.4}}, "ground_state": {"method": "r²SCAN+rVV10", "program": "our DFT code", "energy_above_hull_meV_per_atom": 0, "magnetic_order_without_4f_moments": "none"}, "run_times": {"this_property": ["Our DFT code, r²SCAN+rVV10 single point with Bader charges (12 atoms, 108 k-points): 21 s on 16 vCPUs (Intel Xeon)."]}}